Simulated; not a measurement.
{"formula": "ScRh2Zn", "space_group": "Fm-3m", "property": "relaxed structure and formation energy", "method": {"name": "r²SCAN", "program": "dft", "known_error": "On alloys and other crystals with few anions or none in our tests, it missed measured formation enthalpies by 0.05 eV per atom and volumes by 1.5% on average. Its competing phases and elements may have used any of our builds. Put on one zero, their energies agreed within 0.13 meV per atom in nine of ten, but about one magnetic run in fifty ended in another state."}, "notes": ["A learned potential took the relaxation's first steps, and DFT finished it. No distortion of lower symmetry was looked for, except any that an order of spins or orbitals brings, so the crystal may be unstable against one.", "The hull is built from a list of measured and predicted phases of these elements, in the same method. Most of those were relaxed by a learned potential and then loosely by DFT, which in a few left the potential's cell as it was.", "In our tests the cohesive energies of 22 transition metals missed by 0.4 eV per atom on average, and a compound carries its elements' errors in proportion.", "The states at the Fermi level are averaged over about 0.1 eV.", "The formation energy is relative to hcp Sc (ferromagnetic in r²SCAN, unlike the real metal; the moments lower that metal by about 40 meV per Sc atom), fcc Rh and hcp Zn.", "The relaxed crystal is itself among the listed phases, one from the Materials Project."], "caution": "Some of these results are doubtful; see the notes after them.", "values": {"formation_energy_eV_per_atom": -0.821, "energy_above_hull_meV_per_atom": 9, "cohesive_energy_eV_per_atom": 4.92, "band_gap_eV": 0.0, "states_at_fermi_level_per_eV_per_atom": 0.44, "unenhanced_sommerfeld_coefficient_mJ_per_K2_per_mol_of_atoms": 1.05, "density_g_per_cm3": 8.88, "volume_Å3_per_atom": 14.79, "magnetic_order": "none", "dimensions_of_bonding": 3, "is_polar": false, "nearest_neighbours_Å": {"Rh–Zn": 2.68, "Sc–Rh": 2.68}, "neighbours": {"Sc": "8 Rh at 2.68 Å and 6 Zn at 3.09 Å", "Rh": "4 Sc at 2.68 Å, 4 Zn at 2.68 Å and 6 Rh at 3.09 Å", "Zn": "8 Rh at 2.68 Å and 6 Sc at 3.09 Å"}, "lowest_mixture_of_other_formulas": [{"formula": "Sc2Rh3Zn", "space_group": "P-3m1", "share_of_atoms": 0.5, "formation_energy_eV_per_atom": -0.936, "structure_is_from": "Alexandria"}, {"formula": "ScRh3Zn2", "space_group": "P-3m1", "share_of_atoms": 0.5, "formation_energy_eV_per_atom": -0.716, "structure_is_from": "OQMD"}], "energy_above_that_mixture_meV_per_atom": 5}, "structure": {"cell": {"a": 6.185}, "sites": [["Sc", "4a", 0, 0, 0], ["Rh", "8c", 0.25, 0.25, 0.25], ["Zn", "4b", 0.5, 0.5, 0.5]], "relaxed_in": "r²SCAN", "before_relaxation": {"source": "a calculated one from the Open Quantum Materials Database", "space_group": "Fm-3m", "cell": {"a": 6.242}, "sites": [["Sc", "4a", 0, 0, 0], ["Rh", "8c", 0.25, 0.25, 0.25], ["Zn", "4b", 0.5, 0.5, 0.5]]}}, "notes_on_the_results": {"notes": ["The crystal lies 9 meV per atom above another structure of this formula, one from OQMD in space group P4/mmm. That structure has a formation energy of −0.830 eV per atom and 14.7 Å³ per atom, and is listed with 4 atoms in its primitive cell. On its own mesh of k-points, that structure's gap is zero in r²SCAN.", "No lower state came from starting with parallel spins."]}, "run_times": {"relaxation_and_ground_state": ["The learned potential PET-MAD, first guess at the structure, which DFT may not use (4 atoms): 9 s on 4 vCPUs (AMD EPYC).", "r²SCAN single point, 4 runs (4 atoms): from 3 s (8×8×8 k-mesh, light settings) to 5 s (6×6×6 k-mesh, spin-polarised) on 4 vCPUs (AMD EPYC), summing to 16 s.", "r²SCAN relaxation, 2 runs (4 atoms, 4 steps): 7 s (9×9×9 k-mesh) and 9 s (15×15×15 k-mesh) on 4 vCPUs (AMD EPYC).", "r²SCAN single point with band energies (4 atoms, 9×9×9 k-mesh, bands at 132 k-points): 4 s on 4 vCPUs (AMD EPYC).", "Together these used 3.0 vCPU-minutes."]}}